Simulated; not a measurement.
{"reaction": "TaHCl4 → TaCl4 + H", "what": "Loss of H from tetrachlorohydridotantalum as a radical, in the gas", "about": "Each species is calculated as one uncharged molecule in vacuum, in its lowest form found, whatever its form in a real solid, liquid or vapour. Molecules are chosen to fill series, and some have never been made.", "series": ["Loss of X from TaCl4X as a radical, in the gas", "Loss of H from TaHZ4 as a radical, in the gas"], "method": {"program": "The DFT code, in Gaussian basis sets, with all electrons and scalar relativity (X2C).", "structures": "Shapes, conformers and spins were searched with the learned potential OrbMol-v2. The lowest few of each spin were then relaxed in PBE0-D3(BJ), which also gave the harmonic vibrations. That used x2c-TZVPPall on C and H, and the energies' basis on other atoms.", "energies": "Single points on those structures, each with a search for lower electronic states, in x2c-TZVPPall (quadruple zeta from K on) with added diffuse functions, and with no counterpoise correction. Open shells are unrestricted, and so is a singlet where that lowers it. Each species has the spin that is lowest in ωB97M-V, which is the main method. ωB97M(2) is a double hybrid. Its second-order term can fail badly for a partly filled d shell, above all in the first row.", "CCSD(T)": "On restricted Hartree–Fock orbitals, in x2c-TZVPPall, plus MP2's change on going to x2c-QZVPPall with added diffuse functions. Hf to Hg instead have cc-pwCVTZ-PP and cc-pwCVQZ-PP, with core potentials. The valence is correlated, with any shells just under it, and the rest is frozen. It isn't extrapolated to a complete basis.", "thermal_terms": "An ideal gas at 1 bar, of rigid rotors with PBE0-D3(BJ)'s unscaled harmonic vibrations. The entropy of modes under about 100 cm⁻¹ is damped by Grimme's formula. Only one conformer counts, so entropies and free energies of floppy molecules are rough. All the methods share these terms, and the spin–orbit shift.", "charges_and_bond_orders": "Intrinsic charges and spin populations come from the DFT code's own form of intrinsic atomic orbitals, and bond orders are Wiberg–Mayer indices in similar orbitals.", "spin_orbit_coupling": "Its shift is that of self-consistent two-component PBE0, in a triple-zeta basis with spin–orbit core potentials on heavy atoms. A light degenerate radical has its first-order lowering instead, and a free F, Cl or Br atom has its hydride's shift plus that lowering (an atom's from the DFT code's built-in PBE atom)."}, "check_against_measurements": "This reaction counts as unchecked, as the check had too few cases like it. On 30 measured transition metals' bond enthalpies (nearly all to F, Cl or methyl, and none of them to Zr or Hf), ωB97M-V is off by a mean of 18 kJ/mol (4.8%), and passes the marks that were set beforehand.", "check_of_the_search": "Of 139 random reactions that were searched again, with 2.5 times the effort and other random starts, 0 of 263 species and 2 of 32 saddles came out over 4 kJ/mol lower. The largest fall in a barrier was 41 kJ/mol (13%). The reaction enthalpies moved by a mean of 0.1 kJ/mol (0.04%). That leaves out 1 whose repeat hadn't ended.", "products_less_reactants": {"enthalpy_at_298_K_kJ_per_mol": {"ωB97M-V": 237.1, "PBE0-D3(BJ)": 236.8, "r²SCAN-D4": 246.1, "ωB97M(2)": 245.5, "CCSD(T)": 246.3}, "agreement": "The 5 values agree on its sign. They span 9 kJ/mol, or 4% of ωB97M-V's.", "its_parts_kJ_per_mol": {"ωB97M-V electronic energy": 254.6, "spin–orbit shift": -2.3, "PBE0-D3(BJ) zero-point energy": -21.2, "heating to 298 K": 6.0}, "PBE0-D3(BJ)_entropy_at_298_K_J_per_mol_K": 116, "ωB97M-V_Gibbs_energy_at_1_bar_kJ_per_mol": {"298 K": 203, "500 K": 179, "700 K": 156}, "D3(BJ)_dispersion's_part_of_PBE0's_value_kJ_per_mol": 3.2}, "the_broken_bond_in_PBE0-D3(BJ)": {"ligand": "H", "distances_Å": {"Ta–H": 1.722}, "bond_order": 0.84, "relaxed_force_constant_N_per_m": 228, "ligand's_intrinsic_charge_e": -0.16, "ligand's_Bader_charge_e": -0.34, "electronic_energy_to_part_the_unrelaxed_fragments_kJ_per_mol": 286, "their_relaxation_afterwards_kJ_per_mol": {"the rest": -31, "the ligand": 0}}, "ceilings_on_the_rate": {"method": "A rough ceiling, as no path was searched: the equilibrium constant, times the rate at which the two products would rejoin if every collision of hard spheres 5 Å across did so, and at most kT/h. A barrier to rejoining, a change of spin or the need to line up makes the real rate lower, perhaps by powers of ten. It's the forward rate alone, in the high-pressure limit, so a small molecule at a reactor's pressure can be far slower, and a surface far faster. The rates aren't checked against measurements, and an error of 10 kJ/mol changes one 8-fold at 300 °C. The methods share their entropies, whose error can be tenfold too, and isn't in the spread.", "200 °C": {"log10_of_the_rate_per_s": {"ωB97M-V": -9.5, "PBE0-D3(BJ)": -9.5, "r²SCAN-D4": -10.5, "ωB97M(2)": -10.5, "CCSD(T)": -10.6}, "spread_across_methods_in_powers_of_ten": 1.0, "in_ωB97M-V": {"set_by": "the products' parting", "ΔH_kJ_per_mol": 239, "log10_of_the_prefactor_of_exp(−ΔH/RT)_per_s": 16.9}}, "300 °C": {"log10_of_the_rate_per_s": {"ωB97M-V": -5.0, "PBE0-D3(BJ)": -5.0, "r²SCAN-D4": -5.8, "ωB97M(2)": -5.8, "CCSD(T)": -5.8}, "spread_across_methods_in_powers_of_ten": 0.9, "in_ωB97M-V": {"set_by": "the products' parting", "ΔH_kJ_per_mol": 240, "log10_of_the_prefactor_of_exp(−ΔH/RT)_per_s": 16.9}}, "400 °C": {"log10_of_the_rate_per_s": {"ωB97M-V": -1.8, "PBE0-D3(BJ)": -1.8, "r²SCAN-D4": -2.5, "ωB97M(2)": -2.5, "CCSD(T)": -2.5}, "spread_across_methods_in_powers_of_ten": 0.7, "in_ωB97M-V": {"set_by": "the products' parting", "ΔH_kJ_per_mol": 241, "log10_of_the_prefactor_of_exp(−ΔH/RT)_per_s": 16.8}}}, "species": [{"species": "TaHCl4", "name": "tetrachlorohydridotantalum", "formula": "HCl4Ta", "spin": "singlet", "starts_relaxed": {"by the learned potential": 16, "by DFT, until clearly higher": 3}, "in_PBE0-D3(BJ)": {"bonds_to_the_centre": [{"ligand": "H", "count": 1, "distances_Å": {"Ta–H": 1.722}, "bond_order": 0.84, "relaxed_force_constant_N_per_m": 228, "ligand's_intrinsic_charge_e": -0.16}, {"ligand": "Cl", "count": 2, "distances_Å": {"Ta–Cl": 2.29}, "bond_order": 1.01, "relaxed_force_constant_N_per_m": 252, "ligand's_intrinsic_charge_e": -0.28}, {"ligand": "Cl", "count": 2, "distances_Å": {"Ta–Cl": 2.26}, "bond_order": 1.07, "relaxed_force_constant_N_per_m": 268, "ligand's_intrinsic_charge_e": -0.25}], "angles_degrees": {"Cl–Ta–Cl": [96, 122, 157], "Cl–Ta–H": [78, 119]}, "centre's_charge_e": {"intrinsic": 1.21, "Bader": 2.47}, "dipole_moment_D": 0.45, "highest_filled_level_eV": -8.66, "orbital_gap_eV": 5.42, "zero_point_energy_kJ_per_mol": 33.9, "entropy_at_298_K_J_per_mol_K": 381, "strongest_harmonic_infrared_bands_[cm⁻¹,km/mol]": [[368, 20], [383, 256], [409, 11], [906, 17], [1986, 88]], "atoms_Å": "Ta 0.000 0.000 0.000; H 0.245 1.136 -1.271; Cl 2.252 -0.191 -0.365; Cl -2.119 0.804 -0.321; Cl -0.493 -2.144 -0.519; Cl 0.180 0.693 2.144"}}, {"species": "TaCl4", "name": "tantalum tetrachloride", "formula": "Cl4Ta", "spin": "doublet", "⟨S²⟩_in_ωB97M-V": 0.752, "starts_relaxed": {"by the learned potential": 16, "by DFT, until clearly higher": 5}, "in_PBE0-D3(BJ)": {"bonds_to_the_centre": [{"ligand": "Cl", "count": 4, "distances_Å": {"Ta–Cl": 2.266}, "bond_order": 1.06, "relaxed_force_constant_N_per_m": 278, "ligand's_intrinsic_charge_e": -0.29}], "angles_degrees": {"Cl–Ta–Cl": [103, 124]}, "centre's_charge_e": {"intrinsic": 1.15, "Bader": 2.23}, "centre's_intrinsic_spin_population": 0.91, "dipole_moment_D": 0.0, "highest_filled_level_eV": -5.84, "orbital_gap_eV": 2.72, "zero_point_energy_kJ_per_mol": 12.6, "entropy_at_298_K_J_per_mol_K": 382, "strongest_harmonic_infrared_bands_[cm⁻¹,km/mol]": [[107, 7], [392, 58], [406, 204]], "atoms_Å": "Ta 0.000 0.000 0.000; Cl 0.661 -1.938 -0.971; Cl 1.082 1.975 -0.246; Cl 0.254 -0.437 2.209; Cl -1.998 0.399 -0.992"}}, {"species": "H", "name": "hydrogen atom", "formula": "H", "smiles": "[H]", "spin": "doublet", "⟨S²⟩_in_ωB97M-V": 0.75}], "run_times": ["search over shapes, conformers and spins, with the learned potential OrbMol-v2, 2 runs (5 to 6 atoms): 20 to 55 s each on 4 vCPUs (AMD EPYC).", "PBE0-D3(BJ) relaxations and vibrations, in the DFT code, 3 runs (1 to 6 atoms): 4 to 1,761 s each on 4 vCPUs (AMD EPYC, Intel Xeon).", "single points in four functionals, with PBE0's charges and bond orders, in the DFT code, 3 runs (1 to 6 atoms): 7 to 140 s each on 4 vCPUs (AMD EPYC, Intel Xeon).", "PBE0 single points without and with spin–orbit coupling, in the DFT code, 3 runs (1 to 6 atoms): 3 to 47 s each on 4 vCPUs (AMD EPYC).", "CCSD(T) in a triple-zeta basis, and MP2 in a quadruple-zeta one, in the DFT code, 2 runs (5 to 6 atoms): 32 to 214 s each on 16 vCPUs (AMD EPYC).", "CCSD(T) in a triple-zeta basis, and MP2 in a quadruple-zeta one, in the DFT code (1 atoms): 2 s on 4 vCPUs (AMD EPYC).", "PBE0-D3(BJ) single points of the two unrelaxed fragments, in the DFT code (5 atoms): 25 s on 4 vCPUs (AMD EPYC)."]}